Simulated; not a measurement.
{"subject": "A step of wet etching: the Si–N bond of Si(OH)₃–NH₂, attacked in water by water, helped by HF, with 3 further water molecules", "context": "The cluster is a free molecule that stands for one site of silicon nitride, with no lattice to hold it. The etchant is met in dilute HF. Clusters and etchants are crossed systematically, so this needn't be a workable etch, and one step's rate isn't a film's etch rate.", "cluster_smiles": "O[Si:1](O)(O)[NH2:2]", "etchant_smiles": "[OH2:3].F", "numbered_atoms": "1 is the centre, 2 leaves it, and 3 or an atom like it attacks. Protons on N, O, S and halogens are free to move, so the names are of the starting forms.", "total_charge": 0, "method": {"search": "A learned potential (OrbMol-v2), with a correction for the solvent that we fitted to DFT, searched at random for the complexes, intermediates and saddles, with protons passing directly or by way of the other molecules. It kept only paths on which the named etchant breaks the named bond, though a water may bind the centre too, and which leave the cluster's other bonds whole. So an attack by another of the molecules, on another bond or on a capping group may be faster. Most of that search ran on a quicker network that we taught to copy the potential, which then refined the lowest. All structures are closed shells, so no path by way of radicals, or of the solid's own electrons and holes, was searched.", "structures_and_vibrations": "B3LYP-D4 in PySCF, in a C-PCM continuum of water with SMD's radii (but at least 2 Å for metals), then converged the lowest candidates, followed each saddle downhill to both its ends by relaxations in short steps, and gave the vibrations, by differences of its forces. Its basis is def2-SVP on H to F, and def2-TZVP on heavier atoms without the main groups' f functions, with diffuse functions on N, chalcogens and halogens. Every structure, vibration and energy here is from DFT or beyond. ", "energies": "Final energies are single points by PySCF, in the def2-TZVPD basis with density fitting, in SMD's continuum of water at 25 °C, with SMD18's radii for Br and I and at least 2 Å for each metal. Elements past Kr have def2's scalar-relativistic core potentials, and there is no other relativity, no spin–orbit coupling and no counterpoise correction. The second continuum is C-PCM, with 1.2 times the van der Waals radii (1.32 Å for H, and at least 2.4 Å for metals) and no surface tensions. The values in a vacuum are on the same structures. There most ions with two or more negative charges don't bind their last electrons, which only the basis holds in. CCSD(T) is a composite estimate of its basis limit in a vacuum, with ωB97M-V's solvation energy added: Hartree–Fock in quadruple zeta, MP2's correlation extrapolated from triple and quadruple zeta (both by PySCF), and Psi4's DLPNO-CCSD(T) less its local MP2 in triple zeta, with its normal cut-offs, but for a tight one on pairs and looser ones on triples. The bases are jun-cc-pV(n+d)Z for H, B to F and Al to Cl, cc-pwCVnZ for the d block, and aug-cc-pwCVnZ less its highest diffuse shell for the heavier p block, with core potentials from Cu on. The d block's outer cores and the heavier p block's d shells are correlated, and other cores are frozen. On 14 small reactions of ours, the local approximation was 0.014 eV (0.6% of their mean size) from canonical CCSD(T) on average, and at most 0.04 eV (3%), and bound every complex a little too weakly.", "charges_and_bond_orders": "Charges, Wiberg's bond orders (both in intrinsic atomic orbitals) and frontier levels are ωB97M-V's in SMD. Atoms are numbered by their lines in that point's own structure, and angles are in degrees.", "free_energies": "A free energy adds to each method's energy the zero-point and thermal terms of a rigid rotor and harmonic oscillator, with Grimme's free-rotor entropy for soft modes, at 1 mol/L. Each state is the lowest arrangement that was found for it, with no symmetry number or entropy of conformers, so values are for one bond. Changes of conformer and of hydrogen bonds, the moves of protons away from an intermediate's centre or within the reactants' and products' complexes, and a metal's uptake of water are all taken to be fast.", "barriers_and_rates": "The barrier is the largest rise in free energy along the path, from the separate reactants, their complex, or any intermediate that is reached before that rise's top. B3LYP-D4, with estimated thermal terms, judges which minima off the path are so reached. But where such a minimum seemed deep enough to raise the barrier, and its way in lay within about 30 kJ/mol of that top, ωB97M-V at 25 °C settles it for all methods. Every method's barrier is along the path that is lowest by ωB97M-V, which needn't be its own lowest. Rates are Eyring's, with no tunnelling or recrossing. The continuum is that of pure water at 25 °C at every temperature, which is a rough stand-in for a hot or concentrated bath, and its own entropy is counted in the energy. Bringing molecules together costs a gas's entropy here, so a barrier from the separate reactants probably grows too fast with temperature, by roughly 15 kJ/mol in 100 K, and these rates give no reliable activation energy. One sort of minimum off the path doesn't count towards the barrier: one with another of the molecules on its centre, if breaking the named bond from there was found to be clearly easier than returning to the path."}, "known_errors": "These calculations missed their check against measurements, in every method. On 31 measured rates of molecules in water, ωB97M-V's barriers are 13 kJ/mol (17%) off on average, which is over a hundredfold in rate. It orders 49 of 53 clearly different pairs of molecules' rates rightly, but its differences are about as far off as the measured ones are large. Against 19 etch rates of Si, Ge and their compounds, each taken as one site's barrier, it's 27 kJ/mol (30%) off, and orders only 16 of 21 clear pairs rightly, so it doesn't predict selectivities. Its 22 activation energies are 30 kJ/mol (51%) too low on average. No molecule tested an oxidation, fluoride's attack on Si, or any bond of Si or Ge but Si–O, and nothing tested HfO₂, ZrO₂, a low-k film or any III–V compound but AlN. For Si–N bonds, ωB97M-V's barriers are 38 kJ/mol (40%) too low on average against six etch rates of silicon nitride, and they wrongly make it faster than silica in dilute HF. Water's own path also runs in such a bath, so a barrier above water's doesn't mean that this etchant slows the step. In our own tests, three new searches in place of the one, with an earlier and less thorough way of following them up, moved 102 barriers by 4 kJ/mol (6%) on average, 13 of them by over 10, and by at most 26. Converging and vibrating the structures again in a triple-zeta basis on every atom moved 21 smaller cases' barriers by 1.2 kJ/mol (1.4%) on average, and by at most 4. The forces leave out the grid's response. Adding it, on a finer grid, moved 34 structures' free energies by 0.3 kJ/mol on average (0.4% of a typical barrier), and by at most 3.", "separate_reactants": {"about": "The zero of every level is the cluster alone at 1 mol/L, and the etchant together with its waters at 1 mol/L, each in the continuum.", "cluster": {"centre": "Si2", "centre's_charge": 1.91, "centre's_neighbours": [{"atoms": "Si2–N1", "group": "NH₂, which leaves", "length_ang": 1.694, "bond_order": 0.83, "charge": -1.07, "hydrogen_bonds_accepted": 0}, {"atoms": "Si2–O3", "group": "OH", "length_ang": 1.649, "bond_order": 0.73, "charge": -0.92, "hydrogen_bonds_accepted": 0, "angle_from_the_leaving_atom": 118}, {"atoms": "Si2–O4", "group": "OH", "length_ang": 1.646, "bond_order": 0.74, "charge": -0.92, "hydrogen_bonds_accepted": 0, "angle_from_the_leaving_atom": 104}, {"atoms": "Si2–O5", "group": "OH", "length_ang": 1.644, "bond_order": 0.73, "charge": -0.92, "hydrogen_bonds_accepted": 0, "angle_from_the_leaving_atom": 111}], "highest_filled_eV": -10.012, "lowest_empty_eV": 0.642}, "etchant_with_its_waters": {"molecules": "HF + 4 H₂O", "highest_filled_eV": -11.544, "imaginary_modes_counted_as_real_per_cm": ["13i"]}}, "mechanism": "associative: the centre takes a new group, and the bond breaks afterwards", "lowest_path_found": [{"point": "the reactants' complex", "molecules": "SiH₆NO₃⁺ + F⁻ + 4 H₂O", "free_energy_at_25_C_kJ_per_mol": {"ωB97M-V": 3.3, "PBE0-D3(BJ)": -6.6, "r²SCAN-D4": -10.9, "LC-ωPBE-D3(BJ)": 1.1, "CCSD(T)": 7.9, "ωB97M-V in C-PCM": 4.3}, "energy_without_thermal_terms_by_ωB97M-V_kJ_per_mol": -68.8, "centre": "Si2", "centre's_charge": 1.95, "centre's_neighbours": [{"atoms": "Si2–N5", "group": "NH₃, which leaves", "length_ang": 1.837, "bond_order": 0.52, "charge": -0.82, "hydrogen_bonds_accepted": 0}, {"atoms": "Si2–O1", "group": "OH", "length_ang": 1.625, "bond_order": 0.78, "charge": -0.91, "hydrogen_bonds_accepted": 0, "angle_from_the_leaving_atom": 106}, {"atoms": "Si2–O3", "group": "OH", "length_ang": 1.598, "bond_order": 0.85, "charge": -0.96, "hydrogen_bonds_accepted": 0, "angle_from_the_leaving_atom": 106}, {"atoms": "Si2–O4", "group": "OH", "length_ang": 1.607, "bond_order": 0.82, "charge": -0.94, "hydrogen_bonds_accepted": 0, "angle_from_the_leaving_atom": 105}]}, {"point": "saddle 1", "what": "Between the two ends of its descents, Si2–O6 forms.", "unstable_mode_per_cm": "106i", "that_mode_mostly_changes": ["Si2–O6"], "free_energy_at_25_C_kJ_per_mol": {"ωB97M-V": 13.5, "PBE0-D3(BJ)": 14.7, "r²SCAN-D4": 4.8, "LC-ωPBE-D3(BJ)": 16.5, "CCSD(T)": 21.1, "ωB97M-V in C-PCM": 13.6}, "energy_without_thermal_terms_by_ωB97M-V_kJ_per_mol": -64.0, "centre": "Si2", "centre's_charge": 1.89, "centre's_neighbours": [{"atoms": "Si2–N5", "group": "NH₃, which leaves", "length_ang": 1.872, "bond_order": 0.5, "charge": -0.78, "hydrogen_bonds_accepted": 0}, {"atoms": "Si2–O1", "group": "OH", "length_ang": 1.611, "bond_order": 0.82, "charge": -0.95, "hydrogen_bonds_accepted": 0, "angle_from_the_leaving_atom": 97}, {"atoms": "Si2–O3", "group": "OH", "length_ang": 1.625, "bond_order": 0.79, "charge": -0.93, "hydrogen_bonds_accepted": 0, "angle_from_the_leaving_atom": 96}, {"atoms": "Si2–O4", "group": "OH", "length_ang": 1.64, "bond_order": 0.75, "charge": -0.92, "hydrogen_bonds_accepted": 0, "angle_from_the_leaving_atom": 93}, {"atoms": "Si2–O6", "group": "OH₂", "length_ang": 2.391, "bond_order": 0.19, "charge": -0.77, "hydrogen_bonds_accepted": 0, "angle_from_the_leaving_atom": 173}]}, {"point": "intermediate 1", "what": "an adduct", "molecules": "SiH₈NO₄⁺ + F⁻ + 3 H₂O", "free_energy_at_25_C_kJ_per_mol": {"ωB97M-V": -3.0, "PBE0-D3(BJ)": -3.2, "r²SCAN-D4": -12.7, "LC-ωPBE-D3(BJ)": -3.3, "CCSD(T)": 1.6, "ωB97M-V in C-PCM": -1.8}, "energy_without_thermal_terms_by_ωB97M-V_kJ_per_mol": -84.9, "centre": "Si2", "centre's_charge": 1.87, "centre's_neighbours": [{"atoms": "Si2–N5", "group": "NH₃, which leaves", "length_ang": 1.939, "bond_order": 0.44, "charge": -0.77, "hydrogen_bonds_accepted": 0}, {"atoms": "Si2–O1", "group": "OH", "length_ang": 1.649, "bond_order": 0.74, "charge": -0.94, "hydrogen_bonds_accepted": 0, "angle_from_the_leaving_atom": 89}, {"atoms": "Si2–O3", "group": "OH", "length_ang": 1.665, "bond_order": 0.71, "charge": -0.92, "hydrogen_bonds_accepted": 0, "angle_from_the_leaving_atom": 87}, {"atoms": "Si2–O4", "group": "OH", "length_ang": 1.656, "bond_order": 0.73, "charge": -0.94, "hydrogen_bonds_accepted": 0, "angle_from_the_leaving_atom": 89}, {"atoms": "Si2–O9", "group": "OH₂", "length_ang": 1.875, "bond_order": 0.44, "charge": -0.74, "hydrogen_bonds_accepted": 0, "angle_from_the_leaving_atom": 176}]}, {"point": "saddle 2", "what": "Between the two ends of its descents, Si2–N5 breaks and H16 moves from O6 to F7.", "unstable_mode_per_cm": "143i", "that_mode_mostly_changes": ["Si2–N5"], "free_energy_at_25_C_kJ_per_mol": {"ωB97M-V": 7.5, "PBE0-D3(BJ)": 11.1, "r²SCAN-D4": 2.7, "LC-ωPBE-D3(BJ)": 13.6, "CCSD(T)": 10.6, "ωB97M-V in C-PCM": 5.6}, "energy_without_thermal_terms_by_ωB97M-V_kJ_per_mol": -58.0, "centre": "Si2", "centre's_charge": 1.9, "centre's_neighbours": [{"atoms": "Si2–N5", "group": "NH₃, which leaves", "length_ang": 2.505, "bond_order": 0.2, "charge": -0.82, "hydrogen_bonds_accepted": 0}, {"atoms": "Si2–O1", "group": "OH", "length_ang": 1.648, "bond_order": 0.74, "charge": -0.91, "hydrogen_bonds_accepted": 0, "angle_from_the_leaving_atom": 83}, {"atoms": "Si2–O3", "group": "OH", "length_ang": 1.648, "bond_order": 0.74, "charge": -0.91, "hydrogen_bonds_accepted": 0, "angle_from_the_leaving_atom": 82}, {"atoms": "Si2–O4", "group": "OH", "length_ang": 1.643, "bond_order": 0.75, "charge": -0.94, "hydrogen_bonds_accepted": 0, "angle_from_the_leaving_atom": 78}, {"atoms": "Si2–O6", "group": "OH", "length_ang": 1.696, "bond_order": 0.62, "charge": -0.85, "hydrogen_bonds_accepted": 1, "angle_from_the_leaving_atom": 178}], "other_changing_bonds": [{"atoms": "O6–H16", "length_ang": 1.367, "bond_order": 0.29}, {"atoms": "F7–H16", "length_ang": 1.033, "bond_order": 0.53}]}, {"point": "the products' complex", "molecules": "SiH₄O₄ + NH₄⁺ + F⁻ + 3 H₂O", "free_energy_at_25_C_kJ_per_mol": {"ωB97M-V": -59.5, "PBE0-D3(BJ)": -64.1, "r²SCAN-D4": -72.7, "LC-ωPBE-D3(BJ)": -59.5, "CCSD(T)": -56.1, "ωB97M-V in C-PCM": -59.7}, "energy_without_thermal_terms_by_ωB97M-V_kJ_per_mol": -133.0, "centre": "Si2", "centre's_charge": 1.93, "centre's_neighbours": [{"atoms": "Si2–N5", "group": "NH₄, which leaves", "length_ang": 3.853, "bond_order": 0, "charge": -0.62, "hydrogen_bonds_accepted": 0}, {"atoms": "Si2–O1", "group": "OH", "length_ang": 1.641, "bond_order": 0.74, "charge": -0.92, "hydrogen_bonds_accepted": 0}, {"atoms": "Si2–O3", "group": "OH", "length_ang": 1.645, "bond_order": 0.72, "charge": -0.93, "hydrogen_bonds_accepted": 1}, {"atoms": "Si2–O4", "group": "OH", "length_ang": 1.63, "bond_order": 0.78, "charge": -0.96, "hydrogen_bonds_accepted": 0}, {"atoms": "Si2–O9", "group": "OH", "length_ang": 1.629, "bond_order": 0.77, "charge": -0.95, "hydrogen_bonds_accepted": 0}]}], "barrier": {"at_25_C_kJ_per_mol": {"ωB97M-V": 13.5, "PBE0-D3(BJ)": 21.3, "r²SCAN-D4": 15.7, "LC-ωPBE-D3(BJ)": 16.9, "CCSD(T)": 21.1, "ωB97M-V in C-PCM": 13.6}, "range_over_the_methods_kJ_per_mol": 7.8, "that_range_as_percent_of_ωB97M-V's_barrier": 58, "by_ωB97M-V_it_runs": "from the separate reactants to saddle 1", "its_parts_by_ωB97M-V_kJ_per_mol": {"energy_in_a_vacuum": -46.2, "the_continuum": -17.8, "zero_point_energy": 21.6, "thermal_enthalpy": -4.1, "minus_T_times_entropy": 59.9}, "the_same_rise_by_the_structures'_B3LYP-D4_kJ_per_mol": 11.9}, "rates": [{"celsius": 25, "barrier_by_ωB97M-V_kJ_per_mol": 13.5, "log10_of_the_rate_per_second_with_1_mol_per_L_of_etchant": {"ωB97M-V": 10.4, "PBE0-D3(BJ)": 9.1, "r²SCAN-D4": 10.0, "LC-ωPBE-D3(BJ)": 9.8, "CCSD(T)": 9.1, "ωB97M-V in C-PCM": 10.4}, "log10_of_the_dilute_rate_constant_from_the_separate_reactants_by_ωB97M-V_L_per_mol_s": "so high that the reactants' meeting would limit it"}, {"celsius": 80, "barrier_by_ωB97M-V_kJ_per_mol": 24.9, "log10_of_the_rate_per_second_with_1_mol_per_L_of_etchant": {"ωB97M-V": 9.2, "PBE0-D3(BJ)": 9.0, "r²SCAN-D4": 10.5, "LC-ωPBE-D3(BJ)": 8.7, "CCSD(T)": 8.1, "ωB97M-V in C-PCM": 9.2}}], "another_path": {"mechanism": "associative: the centre takes a new group, and the bond breaks afterwards", "points": ["the reactants' complex", "saddle 1", "intermediate 1", {"point": "saddle 3", "what": "Between the two ends of its descents, H16 moves from O6 to O8 and H19 moves from O8 to F7.", "unstable_mode_per_cm": "126i", "that_mode_mostly_changes": ["O6–H16", "F7–H19", "O8–H16"], "free_energy_at_25_C_kJ_per_mol": {"ωB97M-V": 8.0, "PBE0-D3(BJ)": 5.6, "r²SCAN-D4": -6.8, "LC-ωPBE-D3(BJ)": 6.5, "CCSD(T)": 14.4, "ωB97M-V in C-PCM": 12.4}, "energy_without_thermal_terms_by_ωB97M-V_kJ_per_mol": -68.4, "centre": "Si2", "centre's_charge": 1.86, "centre's_neighbours": [{"atoms": "Si2–N5", "group": "NH₃, which leaves", "length_ang": 1.978, "bond_order": 0.41, "charge": -0.76, "hydrogen_bonds_accepted": 0}, {"atoms": "Si2–O1", "group": "OH", "length_ang": 1.666, "bond_order": 0.72, "charge": -0.94, "hydrogen_bonds_accepted": 0, "angle_from_the_leaving_atom": 86}, {"atoms": "Si2–O3", "group": "OH", "length_ang": 1.673, "bond_order": 0.7, "charge": -0.94, "hydrogen_bonds_accepted": 0, "angle_from_the_leaving_atom": 86}, {"atoms": "Si2–O4", "group": "OH", "length_ang": 1.677, "bond_order": 0.69, "charge": -0.93, "hydrogen_bonds_accepted": 0, "angle_from_the_leaving_atom": 85}, {"atoms": "Si2–O6", "group": "OH", "length_ang": 1.78, "bond_order": 0.55, "charge": -0.85, "hydrogen_bonds_accepted": 1, "angle_from_the_leaving_atom": 176}], "other_changing_bonds": [{"atoms": "O6–H16", "length_ang": 1.376, "bond_order": 0.28}, {"atoms": "F7–H19", "length_ang": 1.282, "bond_order": 0.29}, {"atoms": "O8–H16", "length_ang": 1.088, "bond_order": 0.55}, {"atoms": "O8–H19", "length_ang": 1.099, "bond_order": 0.54}]}, {"point": "intermediate 2", "what": "an adduct", "molecules": "SiH₇NO₄ + HF + 3 H₂O", "free_energy_at_25_C_kJ_per_mol": {"ωB97M-V": -7.1, "PBE0-D3(BJ)": -5.6, "r²SCAN-D4": -13.8, "LC-ωPBE-D3(BJ)": -6.3, "CCSD(T)": -5.7, "ωB97M-V in C-PCM": -4.9}, "energy_without_thermal_terms_by_ωB97M-V_kJ_per_mol": -81.1, "centre": "Si2", "centre's_charge": 1.86, "centre's_neighbours": [{"atoms": "Si2–N5", "group": "NH₃, which leaves", "length_ang": 1.966, "bond_order": 0.42, "charge": -0.76, "hydrogen_bonds_accepted": 0}, {"atoms": "Si2–O1", "group": "OH", "length_ang": 1.682, "bond_order": 0.67, "charge": -0.89, "hydrogen_bonds_accepted": 1, "angle_from_the_leaving_atom": 86}, {"atoms": "Si2–O3", "group": "OH", "length_ang": 1.671, "bond_order": 0.71, "charge": -0.92, "hydrogen_bonds_accepted": 0, "angle_from_the_leaving_atom": 86}, {"atoms": "Si2–O4", "group": "OH", "length_ang": 1.654, "bond_order": 0.74, "charge": -0.94, "hydrogen_bonds_accepted": 0, "angle_from_the_leaving_atom": 87}, {"atoms": "Si2–O6", "group": "OH", "length_ang": 1.787, "bond_order": 0.54, "charge": -0.83, "hydrogen_bonds_accepted": 1, "angle_from_the_leaving_atom": 176}]}, {"point": "saddle 4", "what": "Between the two ends of its descents, Si2–N5 breaks.", "unstable_mode_per_cm": "176i", "that_mode_mostly_changes": ["Si2–N5"], "free_energy_at_25_C_kJ_per_mol": {"ωB97M-V": 7.8, "PBE0-D3(BJ)": 8.8, "r²SCAN-D4": 0.4, "LC-ωPBE-D3(BJ)": 12.1, "CCSD(T)": 11.8, "ωB97M-V in C-PCM": 6.8}, "energy_without_thermal_terms_by_ωB97M-V_kJ_per_mol": -59.2, "centre": "Si2", "centre's_charge": 1.9, "centre's_neighbours": [{"atoms": "Si2–N5", "group": "NH₃, which leaves", "length_ang": 2.46, "bond_order": 0.21, "charge": -0.82, "hydrogen_bonds_accepted": 0}, {"atoms": "Si2–O1", "group": "OH", "length_ang": 1.651, "bond_order": 0.74, "charge": -0.91, "hydrogen_bonds_accepted": 0, "angle_from_the_leaving_atom": 83}, {"atoms": "Si2–O3", "group": "OH", "length_ang": 1.665, "bond_order": 0.69, "charge": -0.88, "hydrogen_bonds_accepted": 1, "angle_from_the_leaving_atom": 82}, {"atoms": "Si2–O4", "group": "OH", "length_ang": 1.691, "bond_order": 0.64, "charge": -0.89, "hydrogen_bonds_accepted": 1, "angle_from_the_leaving_atom": 178}, {"atoms": "Si2–O8", "group": "OH", "length_ang": 1.634, "bond_order": 0.76, "charge": -0.94, "hydrogen_bonds_accepted": 0, "angle_from_the_leaving_atom": 78}]}, "the products' complex"], "barrier_at_25_C_kJ_per_mol": {"ωB97M-V": 15.0, "PBE0-D3(BJ)": 21.3, "r²SCAN-D4": 15.7, "LC-ωPBE-D3(BJ)": 18.3, "CCSD(T)": 21.1, "ωB97M-V in C-PCM": 14.2}}, "other_minima": [{"point": "intermediate 3", "what": "an adduct", "molecules": "SiH₆NO₃F + 4 H₂O", "free_energy_at_25_C_kJ_per_mol": {"ωB97M-V": -40.7, "PBE0-D3(BJ)": -36.1, "r²SCAN-D4": -44.1, "LC-ωPBE-D3(BJ)": -36.3, "CCSD(T)": -41.7, "ωB97M-V in C-PCM": -37.2}, "energy_without_thermal_terms_by_ωB97M-V_kJ_per_mol": -119.2, "centre": "Si2", "centre's_charge": 1.91, "centre's_neighbours": [{"atoms": "Si2–N5", "group": "NH₃, which leaves", "length_ang": 1.978, "bond_order": 0.41, "charge": -0.77, "hydrogen_bonds_accepted": 0}, {"atoms": "Si2–O1", "group": "OH", "length_ang": 1.682, "bond_order": 0.68, "charge": -0.89, "hydrogen_bonds_accepted": 1, "angle_from_the_leaving_atom": 85}, {"atoms": "Si2–O3", "group": "OH", "length_ang": 1.667, "bond_order": 0.71, "charge": -0.92, "hydrogen_bonds_accepted": 0, "angle_from_the_leaving_atom": 86}, {"atoms": "Si2–O4", "group": "OH", "length_ang": 1.661, "bond_order": 0.71, "charge": -0.92, "hydrogen_bonds_accepted": 1, "angle_from_the_leaving_atom": 91}, {"atoms": "Si2–F7", "group": "F", "length_ang": 1.701, "bond_order": 0.52, "charge": -0.65, "hydrogen_bonds_accepted": 0, "angle_from_the_leaving_atom": 176}]}], "ways_into_side_wells": [{"from": "the reactants' complex", "to": "intermediate 3", "point": "saddle 5", "what": "Between the two ends of its descents, Si2–F7 forms.", "unstable_mode_per_cm": "145i", "that_mode_mostly_changes": ["Si2–F7"], "free_energy_at_25_C_kJ_per_mol": {"ωB97M-V": 7.7, "PBE0-D3(BJ)": 12.2, "r²SCAN-D4": 1.0, "LC-ωPBE-D3(BJ)": 11.5, "CCSD(T)": 12.3, "ωB97M-V in C-PCM": 12.0}, "energy_without_thermal_terms_by_ωB97M-V_kJ_per_mol": -59.8, "centre": "Si2", "centre's_charge": 1.89, "centre's_neighbours": [{"atoms": "Si2–N5", "group": "NH₃, which leaves", "length_ang": 1.853, "bond_order": 0.52, "charge": -0.79, "hydrogen_bonds_accepted": 0}, {"atoms": "Si2–O1", "group": "OH", "length_ang": 1.627, "bond_order": 0.78, "charge": -0.93, "hydrogen_bonds_accepted": 0, "angle_from_the_leaving_atom": 96}, {"atoms": "Si2–O3", "group": "OH", "length_ang": 1.627, "bond_order": 0.79, "charge": -0.93, "hydrogen_bonds_accepted": 0, "angle_from_the_leaving_atom": 96}, {"atoms": "Si2–O4", "group": "OH", "length_ang": 1.627, "bond_order": 0.78, "charge": -0.93, "hydrogen_bonds_accepted": 0, "angle_from_the_leaving_atom": 96}, {"atoms": "Si2–F7", "group": "F", "length_ang": 2.387, "bond_order": 0.17, "charge": -0.64, "hydrogen_bonds_accepted": 3, "angle_from_the_leaving_atom": 180}], "other_imaginary_modes_counted_as_real_per_cm": ["40i"]}], "net_reaction": {"about": "That bond's reaction with the neutral reagent, between separate molecules in the continuum with no explicit water, each at 1 mol/L but for water, which is pure. Against eight measured equilibria, ωB97M-V's net reactions are 28 kJ/mol (109%) too favourable for the four in which HF replaces a borate's OH, and 6 (47%) off on average for the rest.", "smiles": "N[Si](O)(O)O + O >> N + O[Si](O)(O)O", "free_energy_at_25_C_kJ_per_mol": {"ωB97M-V": -44.4, "PBE0-D3(BJ)": -42.2, "r²SCAN-D4": -47.3, "LC-ωPBE-D3(BJ)": -41.1, "CCSD(T)": -44.9, "ωB97M-V in C-PCM": -50.0}, "energy_without_thermal_terms_by_ωB97M-V_kJ_per_mol": -36.4}, "other_saddles_or_held_points": {"about": "These are the structures' own B3LYP-D4 energies, with no thermal terms, above the reactants' complex. None is on the paths above.", "list": [{"between": ["the reactants' complex", "intermediate 2"], "is_a_saddle": true, "energy_kJ_per_mol": 28.9, "changing_bonds_ang": ["Si–O 2.32"]}]}, "starts_in_the_search": 10416, "doubts": ["Some of these results are doubtful; see the notes after them."], "series": ["Si–NH₂, with NH₂ or OH on the centre, in which what changes is the number of OH groups on the centre", "Si(OH)₃ bound to N, in which what changes is the group that leaves", "M(OH)₃–NH₂, in which what changes is the element M", "Si(OH)₃–NH₂ with each etchant"], "structures_ang": {"the separate cluster": ["N -0.417 1.092 0.897", "Si 0.075 -0.104 -0.197", "O 1.586 -0.743 -0.027", "O -1.065 -1.280 -0.042", "O 0.206 0.508 -1.717", "H -0.840 0.843 1.788", "H 0.068 1.985 0.951", "H 1.810 -1.150 0.822", "H -0.874 -2.156 -0.409", "H -0.549 1.004 -2.066"], "the reactants' complex": ["O 3.482 -0.156 -1.366", "Si 1.939 -0.062 -0.866", "O 1.565 1.402 -0.344", "O 1.033 -0.756 -1.997", "N 1.817 -1.166 0.597", "O -1.471 -1.196 -1.444", "F -0.681 2.271 0.133", "O -0.895 -1.437 1.260", "O -1.583 0.983 2.197", "O -2.375 1.374 -1.631", "H 4.152 0.437 -0.993", "H 0.611 1.751 -0.151", "H 0.049 -0.936 -1.826", "H 2.334 -0.804 1.409", "H 2.192 -2.106 0.408", "H -1.888 -0.300 -1.520", "H 0.819 -1.301 0.908", "H -1.228 1.532 1.441", "H -1.193 -2.151 1.843", "H -3.269 1.536 -1.296", "H -1.180 -0.584 1.690", "H -1.073 1.256 2.974", "H -1.396 -1.357 -0.475", "H -1.762 1.769 -0.952"], "saddle 1": ["O 1.019 1.285 -0.544", "Si 1.216 -0.197 -1.147", "O 1.295 -1.472 -0.143", "O 0.875 -0.443 -2.732", "N 3.060 -0.087 -1.452", "O -1.153 -0.498 -1.013", "F -0.550 2.021 1.264", "O -2.445 1.849 -0.483", "O -0.872 0.158 3.023", "O -0.906 -1.920 1.333", "H 0.367 1.541 0.191", "H 0.524 -1.718 0.430", "H -0.064 -0.590 -2.925", "H 3.302 0.682 -2.088", "H 3.445 -0.943 -1.869", "H -1.672 0.336 -0.879", "H 3.580 0.077 -0.582", "H -1.705 0.335 3.486", "H -1.795 1.997 0.260", "H -0.947 -1.222 2.044", "H -3.304 1.716 -0.054", "H -0.768 0.907 2.366", "H -1.346 -1.052 -0.227", "H -1.156 -2.762 1.740"], "intermediate 1": ["O -0.100 1.556 -0.106", "Si 0.436 0.800 1.258", "O -0.430 0.998 2.667", "O 1.886 0.000 1.236", "N 1.392 2.416 1.741", "O 0.939 -1.760 -2.483", "F 1.227 -2.314 0.041", "O -2.739 -0.705 -0.412", "O -0.471 -0.805 0.913", "O -0.981 0.124 -2.291", "H -0.447 1.026 -0.862", "H -1.051 0.284 2.871", "H 1.873 -0.904 0.844", "H 2.087 2.670 1.032", "H 0.766 3.221 1.842", "H 1.079 -2.028 -1.531", "H 1.896 2.321 2.628", "H -1.368 -0.797 0.455", "H -2.279 -0.447 -1.247", "H -1.088 0.600 -3.128", "H -3.133 -1.573 -0.587", "H 0.134 -1.540 0.503", "H 0.658 -2.568 -2.937", "H -0.288 -0.575 -2.448"], "saddle 2": ["O 0.534 1.854 -1.887", "Si 0.552 0.404 -1.106", "O 0.800 -0.975 -1.974", "O 1.081 0.393 0.450", "N 3.028 0.634 -1.410", "O -1.132 0.272 -0.959", "F -2.450 1.836 0.294", "O -1.689 -1.830 2.458", "O -0.903 0.817 2.336", "O -2.092 -2.091 -0.228", "H 1.386 2.269 -2.079", "H 1.712 -1.208 -2.193", "H 0.393 0.527 1.144", "H 3.499 -0.149 -0.948", "H 3.344 1.477 -0.924", "H -1.894 1.182 -0.280", "H 3.404 0.684 -2.361", "H -1.555 1.321 1.804", "H -0.940 -2.347 2.788", "H -1.932 -2.083 0.751", "H -1.391 -0.891 2.502", "H -0.716 1.360 3.117", "H -1.485 -0.636 -0.727", "H -1.553 -2.821 -0.570"], "the products' complex": ["O 2.083 -2.941 -0.225", "Si 1.262 -1.529 -0.391", "O 0.960 -0.897 1.098", "O -0.140 -1.823 -1.169", "N -1.810 -0.885 1.845", "O 1.197 1.543 -2.468", "F -2.150 -0.304 -0.689", "O -0.909 1.935 -0.772", "O 2.282 -0.585 -1.241", "O 0.892 1.765 1.264", "H 1.646 -3.673 0.234", "H 0.995 0.096 1.201", "H -0.934 -1.228 -1.013", "H -0.780 -1.021 1.828", "H -2.275 -1.749 2.142", "H 1.774 2.320 -2.418", "H -1.456 1.092 -0.758", "H -2.093 -0.629 0.853", "H -1.532 2.665 -0.899", "H 0.417 1.763 -1.900", "H 1.910 0.212 -1.708", "H -2.051 -0.132 2.497", "H 0.190 1.933 0.587", "H 0.522 2.074 2.104"], "saddle 3": ["O 1.111 1.202 -0.038", "Si 0.986 -0.104 -1.064", "O 1.361 -1.616 -0.455", "O 0.867 0.178 -2.713", "N 2.931 0.101 -1.353", "O -0.775 -0.322 -0.920", "F -1.015 2.085 1.480", "O -2.265 1.579 -0.469", "O -1.155 -0.134 2.932", "O -0.979 -2.143 1.114", "H 0.329 1.472 0.488", "H 0.637 -2.067 0.017", "H -0.037 0.096 -3.050", "H 3.165 1.011 -1.758", "H 3.306 -0.611 -1.986", "H -1.657 0.721 -0.747", "H 3.453 0.023 -0.475", "H -1.083 0.713 2.423", "H -1.774 1.876 0.468", "H -1.064 -1.473 1.842", "H -3.160 1.259 -0.263", "H -0.417 -0.117 3.560", "H -1.034 -0.986 -0.240", "H -1.734 -2.744 1.205"], "intermediate 2": ["O 0.648 1.279 -0.856", "Si 0.790 -0.382 -1.079", "O 1.248 -0.998 -2.563", "O 0.809 -1.372 0.245", "N 2.711 -0.109 -0.762", "O -0.959 -0.524 -1.415", "F -2.753 0.795 -0.531", "O -1.427 -1.947 1.694", "O -1.955 0.709 2.128", "O 0.581 1.844 1.890", "H -0.201 1.673 -1.103", "H 0.518 -1.211 -3.162", "H -0.053 -1.622 0.660", "H 3.229 -0.993 -0.789", "H 2.892 0.310 0.155", "H -1.287 -1.423 -1.569", "H 3.138 0.506 -1.461", "H -2.321 0.864 1.234", "H -2.193 -2.294 1.212", "H 0.684 1.743 0.917", "H -1.665 -1.009 1.913", "H -1.068 1.140 2.102", "H -1.980 0.219 -0.910", "H 0.613 2.800 2.048"], "saddle 4": ["O 0.021 2.609 -1.154", "Si -0.110 1.195 -0.311", "O 0.250 1.278 1.312", "O 1.313 0.462 -0.853", "N -2.226 2.198 0.445", "O 1.055 -1.004 2.670", "F 0.941 -3.629 -0.731", "O -1.193 0.058 -0.764", "O 2.080 -1.837 0.322", "O -0.562 -2.040 -2.344", "H -0.644 3.292 -0.995", "H -0.366 1.768 1.875", "H 2.098 1.029 -0.872", "H -2.834 2.309 -0.370", "H -2.698 1.533 1.062", "H 0.261 -1.484 2.952", "H 1.729 -1.668 1.239", "H -2.221 3.099 0.932", "H -0.879 -0.684 -1.344", "H -0.021 -2.676 -1.823", "H 1.454 -2.833 -0.233", "H 1.834 -1.008 -0.173", "H 0.720 -0.177 2.252", "H -0.001 -1.791 -3.094"], "intermediate 3": ["O 1.625 1.536 0.726", "Si 0.436 0.779 1.644", "O -0.484 1.654 2.725", "O 0.031 -0.793 1.294", "N -0.814 1.443 0.262", "O -1.382 -1.812 -2.283", "F 1.567 0.301 2.822", "O 1.925 0.905 -1.950", "O 1.123 -1.653 -1.216", "O -2.405 -1.214 0.174", "H 2.508 1.488 1.122", "H -0.171 1.608 3.640", "H 0.857 -1.446 -0.295", "H -1.777 1.129 0.418", "H -0.835 2.467 0.237", "H -0.555 1.131 -0.679", "H -1.537 -2.709 -2.616", "H -0.864 -0.966 0.904", "H 2.854 1.007 -2.206", "H 1.879 1.218 -1.017", "H 1.469 -0.795 -1.557", "H -0.441 -1.808 -1.967", "H -2.866 -1.976 0.556", "H -2.142 -1.495 -0.740"], "saddle 5": ["O 0.582 1.317 -0.377", "Si 0.612 -0.055 0.496", "O 0.299 0.020 2.090", "O 0.458 -1.482 -0.272", "N 2.456 -0.134 0.654", "O 3.625 -0.265 -1.957", "F -1.764 0.039 0.278", "O -2.347 0.131 2.796", "O -1.902 2.246 -1.061", "O -2.102 -2.234 -0.905", "H -0.270 1.713 -0.684", "H -0.626 0.083 2.430", "H -2.138 2.097 -1.989", "H 2.916 -0.181 -0.282", "H 2.766 -0.957 1.183", "H 2.841 0.685 1.138", "H 3.109 -0.878 -2.504", "H -0.427 -1.820 -0.554", "H -2.365 0.140 1.805", "H -2.641 1.014 3.067", "H -2.089 1.389 -0.599", "H 3.542 0.589 -2.409", "H -2.212 -1.334 -0.502", "H -2.323 -2.125 -1.842"]}, "notes_on_the_results": {"doubts": ["A side branch leads to intermediate 3, with another of the molecules bound to the centre. By our calculation of a like case, in which that molecule is the etchant, breaking the named bond from there, or one like it, is easier than returning to the path. That rival reaction may well be the main one, and the barrier leaves its branch out."]}, "run_times": ["search by a learned potential (OrbMol-v2) plus a model of solvation (24 atoms): 622 s on 32 vCPUs (AMD EPYC).", "convergence of saddles, with the descents to their ends, by B3LYP-D4 in C-PCM water, in PySCF, 6 runs (24 atoms): 363 to 620 s each on 8 vCPUs (AMD EPYC, Intel Xeon).", "relaxation of the lowest candidates by B3LYP-D4 in C-PCM water, in PySCF, 6 runs (24 atoms): 91 to 511 s each on 8 vCPUs (AMD EPYC, Intel Xeon).", "vibrations by B3LYP-D4 in C-PCM water, in PySCF, 10 runs (24 atoms): 447 to 1,081 s each on 16 vCPUs (AMD EPYC, Intel Xeon).", "def2-TZVPD single points in PySCF, in four functionals in SMD water, and in ωB97M-V also in C-PCM and a vacuum, 17 runs (3 to 24 atoms): 14 to 789 s each on 4 vCPUs (AMD EPYC, Intel Xeon).", "search by a learned potential (OrbMol-v2) plus a model of solvation, 4 runs (3 to 10 atoms): 10 to 237 s each on 4 vCPUs (AMD EPYC).", "relaxation of the lowest candidates by B3LYP-D4 in C-PCM water, in PySCF, 6 runs (3 to 14 atoms): 17 to 144 s each on 4 vCPUs (AMD EPYC, Intel Xeon).", "vibrations by B3LYP-D4 in C-PCM water, in PySCF, 6 runs (3 to 14 atoms): 7 to 233 s each on 4 vCPUs (AMD EPYC).", "search by a learned potential (OrbMol-v2) plus a model of solvation, 2 runs (14 atoms): 142 to 386 s each on 16 vCPUs (AMD EPYC, Intel Xeon)."]}